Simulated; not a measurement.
{"guest": "Ir", "face": "CoSi₂(111)", "about": "Ir in place of Co, from the face inwards. That bears on whether it gathers at the face of a growing film of CoSi2, or is buried in it. The face was cut from the crystal with a = 5.35 Å, with Si outermost. ", "method": "Plane-wave PAW DFT in VASP 6.6.1, with its usual datasets at 450 eV. rev-vdW-DF2 made the structures, from the proposals of the learned potential PET-MAD. RPBE, BEEF-vdW and r²SCAN+rVV10 are single points on those, with all lengths scaled to each one's own lattice. The face is an ideal one, in a small cell with no other defect, and energies are electronic unless they say otherwise. The slab is Co16Si32, 10.7 Å thick with its lowest 12 atoms held, in a cell of 0.50 nm² by 24.3 Å. Its k-mesh is 3×3 for structures and 5×5 for energies, which are extrapolated from a Gaussian smearing of 0.2 eV, and have a dipole correction. The slab's runs have no spin, and each state was tested for a magnet from one start in rev-vdW-DF2. Against rev-vdW-DF2's, lengths are +0.7% in RPBE, +0.2% in BEEF-vdW, -0.7% in r²SCAN+rVV10. The guest is counted from solid Ir, and the atom that it replaces from ferromagnetic solid Co, which needn't be in equilibrium with this compound.", "search": "One Co atom was replaced in each of 2 of its planes. At each site, PET-MAD relaxed 32 starts up to 1.5 Å off the site, and DFT the lowest one or two that stayed within 2.4 Å of it and left the other atoms on theirs. Any structure in which whole planes of the film had slid was set aside, even if lower, since these values are for the unfaulted film. The guest may be lower between the atoms, on top of the face, or where a neighbour has filled the site, none of which is sought here, and nor is any barrier.", "known_errors": ["Our check against measurements, mostly quoted ones, had only lone atoms in pure metals, with no halogen and only two on a lattice site. It added the interstitials' zero-point energies. For the deepest H's energy against the enthalpy of solution in the bulk, in 14 cases (H), rev-vdW-DF2 was off by a mean 0.11 eV (24% of their mean size), and by 21% in the changes between them, which met our mark. The first figure is 42% in RPBE, 52% in BEEF-vdW and 23% in r²SCAN+rVV10. For the face's state against the deepest, beside the enthalpy of segregation, in 15 cases (C, S, Si and H), rev-vdW-DF2 was off by a mean 0.29 eV (23% of their mean size), and by 56% in the changes between them, which missed our mark. The first figure is 25% in RPBE, 25% in BEEF-vdW and 30% in r²SCAN+rVV10. Those on a lattice site were off by 0.70 eV (50%) and 0.75 eV (79%), against measurements that we had marked beforehand as weak.", "In random samples, the differences between a case's states and tops moved by a mean 0.01 eV (1% of their mean size) and at most 0.10 eV, in 174 cases, with two more k-points each way in rev-vdW-DF2. Lone atoms' formation energies then moved by a mean 0.01 eV (1% of their mean size) and at most 0.14 eV, in 171 cases. The Bader charges' grid wasn't tested.", "Our DFT code, a second code with its own datasets, differed on the energies between states and tops by a mean 0.02 eV (1% of their mean size) and at most 0.14 eV, in 122 cases, and in r²SCAN+rVV10 by a mean 0.02 eV (1% of their mean size) and at most 0.15 eV, in 122 cases. It didn't repeat the formation energies.", "On lattice sites, a larger slab moved those differences in rev-vdW-DF2 by a mean 0.11 eV (13% of their mean size) and at most 0.53 eV, in 18 cases, and the formation energies by a mean 0.09 eV (5% of their mean size) and at most 0.59 eV, in 20 cases.", "Between the atoms, a larger slab moved those differences in rev-vdW-DF2 by a mean 0.08 eV (4% of their mean size) and at most 0.37 eV, in 9 cases, and the formation energies by a mean 0.05 eV (4% of their mean size) and at most 0.20 eV, in 9 cases.", "With three times the starts, on the same potential, 1 of 119 states and 1 of 15 tops were new or over 0.05 eV lower."], "sites": [{"site_under_the_outermost_atoms_Å": 0.7, "the_guest_lies": "in the site", "formation_energy_eV": {"rev-vdW-DF2": -0.21, "RPBE": -0.34, "BEEF-vdW": -0.26, "r²SCAN+rVV10": -0.54, "range": "0.33 eV, 98% of their mean size", "signs": "agree"}, "energy_over_that_at_3.8_Å_eV": {"rev-vdW-DF2": -0.39, "RPBE": -0.34, "BEEF-vdW": -0.37, "r²SCAN+rVV10": -0.43, "range": "0.09 eV, 24% of their mean size", "signs": "agree"}, "in_rev-vdW-DF2": {"move_off_the_site_Å": 0.17, "height_over_the_clean_face's_outermost_atoms_Å": -0.52, "nearest_neighbours_Å": {"Si": [2.41, 2.41, 2.41, 2.46, 2.46, 2.46, 2.47]}, "bader_charge_e": -1.88, "largest_move_of_a_film_atom_Å": 0.2, "it_and_its_neighbours_Å": "Ir 0.00 0.00 -0.52; Si 2.01 -1.16 0.14; Si 0.00 2.32 0.14; Si -2.01 -1.16 0.14; Si 1.96 1.13 -1.48; Si 0.00 -2.26 -1.48; Si -1.96 1.13 -1.48; Si 0.00 0.00 -2.98"}}, {"site_under_the_outermost_atoms_Å": 3.8, "the_guest_lies": "in the site", "formation_energy_eV": {"rev-vdW-DF2": 0.18, "RPBE": 0.0, "BEEF-vdW": 0.11, "r²SCAN+rVV10": -0.12, "range": "0.30 eV, 293% of their mean size", "signs": "differ"}, "in_rev-vdW-DF2": {"move_off_the_site_Å": 0.05, "height_over_the_clean_face's_outermost_atoms_Å": -3.73, "nearest_neighbours_Å": {"Si": [2.44, 2.44, 2.44, 2.45, 2.45, 2.45, 2.46, 2.48]}, "bader_charge_e": -2.15, "largest_move_of_a_film_atom_Å": 0.21, "it_and_its_neighbours_Å": "Ir 0.00 0.00 -3.73; Si 1.98 1.14 -4.56; Si -1.99 1.14 -4.56; Si 0.00 -2.29 -4.55; Si 0.00 2.29 -2.86; Si 1.98 -1.15 -2.86; Si -1.98 -1.15 -2.86; Si 0.00 0.00 -6.19; Si 0.00 0.00 -1.25"}}], "run_times": ["rev-vdW-DF2 single points on a crystal at several volumes in VASP, 3 runs (1 to 3 atoms): 359 to 432 s each on 16 vCPUs (AMD EPYC).", "RPBE single points on a crystal at several volumes in VASP, 3 runs (1 to 3 atoms): 35 to 76 s each on 16 vCPUs (AMD EPYC).", "BEEF-vdW single points on a crystal at several volumes in VASP, 3 runs (1 to 3 atoms): 226 to 445 s each on 16 vCPUs (AMD EPYC, Intel Xeon).", "r²SCAN+rVV10 single points on a crystal at several volumes in VASP, 3 runs (1 to 3 atoms): 80 to 214 s each on 16 vCPUs (AMD EPYC).", "a search with the learned potential PET-MAD, 3 runs (48 atoms): 49 to 88 s each on 16 vCPUs (AMD EPYC, Intel Xeon).", "rev-vdW-DF2 relaxation of a slab in VASP, with the learned potential PET-MAD choosing the steps, 4 runs (48 atoms): 300 to 382 s each on 16 vCPUs (AMD EPYC, Intel Xeon).", "rev-vdW-DF2 single point on a slab in VASP, with Bader's charges by critic2, 3 runs (48 atoms): 345 to 617 s each on 16 vCPUs (AMD EPYC).", "RPBE, BEEF-vdW and r²SCAN+rVV10 single points on a slab in VASP, 3 runs (48 atoms): 1,640 to 1,680 s each on 16 vCPUs (AMD EPYC, Intel Xeon).", "rev-vdW-DF2 test for spin in VASP, 3 runs (48 atoms): 543 to 690 s each on 16 vCPUs (AMD EPYC, Intel Xeon)."]}